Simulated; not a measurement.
{"formula": "Y3CuO6", "space_group": "P-1", "property": "point defect", "of": {"defect": "C on O's site", "site": ["O", "2i", 0.1499, 0.2904, 0.388]}, "method": {"name": "HSE06 supercell at one k-point, with the atoms held where r²SCAN left them after a search in PBEsol, and corrected for its size", "program": "VASP 6.6.1, with our DFT code for the band gap and the permittivities, and pydefect 0.10.1 for the correction", "known_error": "Only two deep acceptors' levels were checked, which were 0.06 and 0.13 eV deeper than measured."}, "notes": ["The remaining notes are on the crystal's structure and ground state.", "In our tests on oxides and fluorides of Cu or Ag that is beyond divalent, the gap in r²SCAN was typically 45 to 65% narrower than HSE06's, which may itself be too wide."], "caution": "Some of these results are doubtful; see the notes after them.", "values": {"host_band_gap_eV": 2.26, "stable_charges": null, "transition_levels": [{"charges": "+4/+1", "above_valence_band_eV": null, "below_conduction_band_eV": null}, {"charges": "+1/0", "above_valence_band_eV": null, "below_conduction_band_eV": null}]}, "structure": {"cell": {"a": 3.579, "b": 5.394, "c": 6.826, "alpha": 91.11, "beta": 102.29, "gamma": 91.53}, "sites": [["Y", "1a", 0, 0, 0], ["Y", "2i", 0.3908, 0.468, 0.73], ["Cu", "1b", 0, 0, 0.5], ["O", "2i", 0.1236, 0.8049, 0.302], ["O", "2i", 0.1499, 0.2904, 0.388], ["O", "2i", 0.4798, 0.7428, 0.9788]], "relaxed_in": "r²SCAN", "starting_structure": "a calculated one from the Open Quantum Materials Database"}, "ground_state": {"method": "r²SCAN", "program": "our DFT code", "energy_above_hull_meV_per_atom": 20, "magnetic_order": "none"}, "notes_on_the_results": {"notes": ["Charges from +4 to −2 were calculated, in a supercell of 60 atoms whose images lie 9.9 Å apart. There, at one mean-value k-point, away from Γ, VASP relaxed 19 defect structures with PBEsol, and then, with r²SCAN, the best at each charge that the defect held. A relaxation stops, often at its first step in the second functional, once it is predicted to gain under 4 meV more in the first or 8 meV in the second, and that gain is counted. One that runs out of steps may have up to 50 meV left. The size correction (after Kumagai and Oba) uses a static permittivity of 12 to 21 by axis. Of three sites it is on the one that is lowest at a charge of −2, by 0.45 and 1.06 eV in PBEsol. Its other charges were started only there, and on another site its levels may differ.", "VASP then ran HSE06 on four of the defect's structures and on the perfect cell, with the atoms held. Those are the states that were stable in r²SCAN or might become so, and the hybrid hasn't tested any other charge. The valence-band top is the perfect cell's highest level, moved by r²SCAN's step from its k-point to the true top, and the gap of 2.3 eV is HSE06's by our DFT code.", "As the Fermi level rises through the gap, the defect's charge seems to go from +4 to +1, then 0. (+4/+1) isn't settled: at a charge of +3, its electron might trap itself in so polar a crystal, and no distortion that would trap it was calculated. Whatever that state's energy, the charges +4 and +2 cross 1.97 eV above the valence-band top and 0.28 eV below the conduction-band bottom. The charge of +1 may not be stable at all, since the state at a charge of +3 may lie lower. (+1/0) isn't settled: at a charge of 0, a further electron may well be held like the one before it, but this method can't show by how much. It isn't known whether the defect can turn negative.", "Counting from the valence-band top, the study from r²SCAN's energies, in the same gap, has (+4/+1) unsettled at 1.76 eV; (+1/0) not settled. That study's energy at a charge of +1 isn't plain r²SCAN's, whose self-interaction tends to spread a carrier. The trapped electron's energy is taken from its orbital, as calculated in the same structure without that carrier.", "At a charge of +1, with one unpaired electron and 63% of the atoms' spin on one Cu, it has 1 O at 1.18 Å and 1 Cu at 1.92 Å, where O had 1 Cu at 1.87 Å and 3 Y at 2.35 to 2.47 Å (of which 3 Y are now 3.15 to 3.28 Å away), and lies 1.1 Å off the site, and one Cu atom has moved 0.9 Å away from the defect's site. At a charge of +4, it has 2 O at 1.25 Å and 1 Cu at 1.87 Å, where O had 1 Cu at 1.87 Å and 3 Y at 2.35 to 2.47 Å (of which 3 Y are now 3.45 to 3.66 Å away), and lies 1.5 Å off the site, and one O atom has moved 2.2 Å towards the defect's site.", "At a charge of +4, HSE06 leaves a force of 0.8 eV/Å, net of any in the perfect cell, on an atom, so that state might gain up to some tenths of an eV by relaxing. With self-interaction taken out, the study in r²SCAN traps an electron 0.82 eV from the conduction-band bottom, at a charge of +1. Methods can differ by half an eV or more on such a carrier, even on one structure.", "These further numbers aren't settled. By HSE06's own states, at +4, +3, +2 and +1, (+4/+1) lies 0.60 eV below the conduction-band bottom, and (+4/+3) lies 0.48 eV inside the conduction band.", "No charge more positive than +4 was calculated, though it may reach one, so a level may be missing. Only the nearest neighbours are listed, so longer bonds may be left out."]}, "run_times": {"this_property": ["Our DFT code, r²SCAN single point (10 atoms, 84 k-points): 9 s on 4 vCPUs (AMD EPYC).", "Our DFT code, HSE06 single point with band energies (10 atoms, 128 k-points, bands at 1 k-point): 2.6 min on 16 vCPUs (AMD EPYC).", "Our DFT code, r²SCAN single point with band energies (10 atoms, 144 k-points, bands at 4 k-points): 10 s on 4 vCPUs (AMD EPYC).", "Our DFT code, r²SCAN DFPT Γ-point phonons, permittivity and Born charges with their ground state (10 atoms, 192 k-points, further k-points of its own for the field's response): 38 s on 16 vCPUs (Intel Xeon).", "pydefect, finite-size charge corrections, 26 runs: 2 to 4 s each on 4 vCPUs (AMD EPYC), summing to 63 s.", "Its runs, timed or not, include those on the perfect crystal, and the semilocal search for the defect's structures."]}}